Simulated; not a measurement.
{"formula": "Ca2Pd2In", "space_group": "C2/c", "property": "phonon spectrum", "method": {"name": "harmonic phonons by finite displacements in r²SCAN", "program": "The DFT code for the forces and phonopy 4.13 for the interpolation, with our own scripts for the force constants and sums", "known_error": "In our tests on crystals that r²SCAN makes metals without moments, the entropy at 298 K was typically 2% from the measured one and at worst 13% too low (13 crystals), the highest optical frequency at Γ, without any longitudinal shift, typically 4% and at worst 14% (14), and the zone's boundary wasn't tested."}, "notes": ["The force constants are from frozen waves at 6 distinct wavevectors, on a superlattice that is at least 11 Å across.", "The electrons are smeared by 0.15 eV, which weakens any anomaly that comes from the Fermi surface.", "The sums over the modes are given whether or not the crystal survives to each temperature, and leave out anharmonicity, thermal expansion and the electrons' part.", "The k-points can move a metal's low modes far: in our tests a denser mesh raised one by half in one metal, and made a large imaginary one real in another.", "An instability that the Fermi surface causes between the calculated wavevectors could be missed, as could a weak one to a uniform strain.", "The Debye temperature is that of a Debye spectrum with the same mean frequency, and can lie far from the usual one, which rests on the sound waves.", "The dispersion's lines are in the reciprocal axes of the conventional cell, and run from Γ up to the wave that doubles the primitive cell. A point with * is interpolated, which is least sure for the lowest branches, and can make a real mode imaginary.", "Wavevectors q are in the reciprocal axes of the conventional cell."], "values": {"has_imaginary_modes": false, "highest_frequency_cm-1": 206, "optical_frequencies_at_gamma_cm-1": [71, 71, 75, 81, 96, 97, 97, 104, 113, 123, 126, 128, 134, 138, 140, 143, 147, 152, 162, 165, 170, 174, 177, 181, 183, 183, 199], "frequencies_at_zone_boundary_cm-1": {"q = (0, 0, 1/2)": [41, 41, 44, 44, 75, 75, 89, 89, 98, 98, 112, 112, 123, 123, 132, 132, 140, 140, 143, 143, 158, 158, 166, 166, 169, 169, 184, 184, 194, 194], "q = (1/2, 1/2, 0)": [54, 56, 65, 68, 76, 80, 85, 87, 87, 95, 112, 114, 119, 120, 124, 128, 129, 141, 143, 148, 151, 159, 161, 171, 173, 177, 183, 190, 200, 201], "q = (1/2, 1/2, 1/2)": [57, 59, 67, 68, 72, 77, 83, 87, 95, 98, 99, 109, 122, 125, 125, 132, 136, 140, 142, 150, 152, 159, 159, 161, 173, 181, 183, 188, 196, 205], "q = (1, 0, 1/2)": [58, 58, 62, 62, 72, 72, 78, 78, 88, 88, 113, 113, 119, 119, 132, 132, 134, 134, 149, 149, 159, 159, 169, 169, 174, 174, 181, 181, 192, 192], "q = (1, 0, 0)": [58, 60, 64, 69, 71, 72, 79, 82, 88, 102, 102, 106, 123, 125, 128, 131, 131, 139, 140, 147, 159, 160, 166, 167, 171, 178, 184, 188, 189, 192]}, "dispersion_cm-1": {"(ζ, 0, 0)": {"ζ = 0": [0, 0, 0, 71, 71, 75, 81, 96, 97, 97, 104, 113, 123, 126, 128, 134, 138, 139, 143, 147, 152, 162, 165, 170, 174, 177, 181, 183, 183, 199], "ζ = 1/2*": [36, 38, 62, 69, 70, 72, 83, 85, 92, 94, 113, 114, 120, 121, 128, 133, 137, 137, 143, 148, 151, 158, 161, 170, 176, 178, 183, 184, 189, 195], "ζ = 1": [58, 60, 64, 69, 71, 72, 79, 82, 88, 102, 102, 106, 123, 125, 128, 131, 131, 139, 140, 147, 159, 160, 166, 167, 171, 178, 184, 188, 189, 192]}, "(0, ζ, 0)": {"ζ = 0": [0, 0, 0, 71, 71, 75, 81, 96, 97, 97, 104, 113, 123, 126, 128, 134, 138, 139, 143, 147, 152, 162, 165, 170, 174, 177, 181, 183, 183, 199], "ζ = 1/2*": [50, 55, 67, 69, 78, 78, 84, 88, 92, 98, 99, 112, 118, 119, 128, 130, 131, 138, 144, 145, 151, 162, 164, 175, 175, 177, 180, 186, 197, 205], "ζ = 1": [58, 60, 64, 69, 71, 72, 79, 82, 88, 102, 102, 106, 123, 125, 128, 131, 131, 139, 140, 147, 159, 160, 166, 167, 171, 178, 184, 188, 189, 192]}, "(0, 0, ζ)": {"ζ = 0": [0, 0, 0, 71, 71, 75, 81, 96, 97, 97, 104, 113, 123, 126, 128, 134, 138, 139, 143, 147, 152, 162, 165, 170, 174, 177, 181, 183, 183, 199], "ζ = 1/4*": [22, 23, 42, 60, 61, 80, 87, 94, 97, 97, 111, 112, 125, 125, 129, 129, 139, 139, 144, 145, 159, 160, 163, 167, 169, 175, 183, 183, 189, 198], "ζ = 1/2": [41, 41, 44, 44, 75, 75, 89, 89, 98, 98, 112, 112, 123, 123, 132, 132, 140, 140, 143, 143, 158, 158, 166, 166, 169, 169, 184, 184, 194, 194]}}, "density_of_states": {"bin_width_cm-1": 20, "percent_of_modes": [0, 1, 7, 12, 13, 8, 17, 14, 14, 12, 1]}, "mean_frequency_cm-1": 126, "mean_frequency_by_element_cm-1": {"Ca": 151, "Pd": 106, "In": 115}, "debye_temperature_of_the_mean_frequency_K": 241, "widest_gap_cm-1": 0, "zero_point_energy_meV_per_atom": 23.4, "vibrational_free_energy_meV_per_atom": {"50 K": 23, "100 K": 17, "200 K": -7, "298 K": -43, "600 K": -197, "1000 K": -462}, "vibrational_entropy_J_per_K_mol_atoms": {"50 K": 5.3, "100 K": 15.5, "200 K": 30.3, "298 K": 39.8, "600 K": 56.9, "1000 K": 69.6}, "isochoric_heat_capacity_J_per_K_mol_atoms": {"50 K": 10.2, "100 K": 18.9, "200 K": 23.1, "298 K": 24.1, "600 K": 24.7, "1000 K": 24.9}, "isochoric_specific_heat_at_298_K_J_per_g_K": 0.296, "mean_on_site_force_constant_N_per_m": {"Ca": 56, "Pd": 81, "In": 104}, "rms_displacement_along_one_axis_at_298_K_Å": {"Ca": 0.109, "Pd": 0.104, "In": 0.099}, "rms_displacement_along_one_axis_at_0_K_Å": {"Ca": 0.055, "Pd": 0.042, "In": 0.04}, "rms_displacement_by_axis_at_298_K_Å": {"Ca": {"a": 0.108, "b": 0.104, "c": 0.114}, "Pd": {"a": 0.102, "b": 0.108, "c": 0.099}, "In": {"a": 0.1, "b": 0.103, "c": 0.09}}}, "structure": {"cell": {"a": 10.15, "b": 5.73, "c": 8.159, "beta": 104.76}, "sites": [["Ca", "8f", 0.1489, 0.1472, 0.1494], ["Pd", "8f", 0.1337, 0.362, 0.5028], ["In", "4e", 0, 0.652, 0.25]], "relaxed_in": "r²SCAN", "starting_structure": "a calculated one from the Materials Project"}, "ground_state": {"method": "r²SCAN", "program": "dft", "energy_above_hull_meV_per_atom": 0, "magnetic_order": "none"}, "notes_on_the_results": {"notes": ["The zone's boundary is listed only where a wave doubles the cell. The softest mode there has 54% of its kinetic energy on Pd, 31% on In and 15% on Ca, and moves the atoms mostly along b.", "The spectrum has no gap wider than 6 cm⁻¹."]}, "run_times": {"this_property": ["r²SCAN single point, 71 runs: from 20 s (10 atoms, 480 k-points) to 4.0 min (20 atoms, 240 k-points) on 16 vCPUs, summing to 2.3 h.", "phonopy, phonon spectrum and thermal properties from given force constants (10 atoms): 2 s on 4 vCPUs (AMD EPYC).", "phonopy, phonon density of states from given force constants (10 atoms): 2 s on 4 vCPUs (AMD EPYC).", "phonopy, phonon dispersion from given force constants (10 atoms): 1 s on 4 vCPUs (AMD EPYC).", "Together these used 38 vCPU-hours."]}}